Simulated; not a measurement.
{"formula": "Cs2LiCaI5", "space_group": "Cmc2_1", "property": "orbital make-up of the electronic states", "method": {"name": "r²SCAN+rVV10, with Löwdin's projections of the states", "program": "our DFT code", "known_error": "In our tests on 61 crystals, our DFT code and VASP agreed within 0.05 eV on a centre and 1 point on a share nine times in ten, but another choice of orbitals often changes a share by 10 to 60% of itself, and typically moves a centre by 0.1 eV, or by 0.3 for an early metal's d and 0.7 for a metal's p."}, "notes": ["Our DFT code projects the states on free atoms' orbitals, made orthogonal by Löwdin's method, and our own script averages over energy, so counts and shares are approximate.", "A shell's centre is the mean energy of the middle 80% of its filled states, over all its element's atoms, and its marks are the means around their 10% and 90% points. Its count includes its share of the bonds, so a formally empty shell has one too.", "Energies are from the valence-band top, and states are counted down to −17 eV. A shell may have gaps between its marks, so its centre is a mean and needn't be a level. Weight in a distant band can pull a mark far out, and the centre too.", "The shares of the highest filled and the lowest empty state are means over any states that are degenerate with them. Those within 0.3 eV can differ, since a flatter band nearby can outweigh that state.", "The rest of the states lies in shells that aren't named, such as most elements' outer s, or in no orbital, as between the atoms. Most metals' empty p shells aren't projected on, so their neighbours' counts and shares take in part of that weight.", "The empty d shell of Ca is projected on for the shares, and not for the counts.", "The empty d shell of Cs isn't projected on, so the other atoms' shares take in part of that weight.", "The d shell of Ca is wide enough to take in part of the neighbours' states, so its weight in the filled states can be too high.", "These states are calculated without spin–orbit coupling, which would split Cs 5p and I 5p.", "The remaining notes are on the crystal's structure and ground state.", "The gap of a halide in r²SCAN+rVV10 is typically 25 to 35% too narrow, by our tests.", "With spin–orbit coupling a gap in r²SCAN+rVV10 is usually too narrow, so it needn't be nearer the real one than the gap without."], "structure": {"cell": {"a": 4.764, "b": 21.79, "c": 15.074}, "sites": [["Cs", "4a", 0, 0.1093, 0], ["Cs", "4a", 0, 0.1287, 0.3773], ["Li", "4a", 0, 0.4361, 0.2409], ["Ca", "4a", 0, 0.2065, 0.6694], ["I", "4a", 0, 0.0631, 0.6433], ["I", "4a", 0, 0.2847, 0.0316], ["I", "4a", 0, 0.3096, 0.3101], ["I", "4a", 0, 0.3464, 0.6859], ["I", "4a", 0, 0.4991, 0.3929]], "relaxed_in": "r²SCAN+rVV10", "starting_structure": "a calculated one from the Alexandria database"}, "values": {"filled_shells": {"Cs 5p": {"electrons_per_atom": 6.0, "centre_eV": -7.04, "lower_mark_eV": -7.2, "upper_mark_eV": -6.9}, "I 5p": {"electrons_per_atom": 5.7, "centre_eV": -1.03, "lower_mark_eV": -2.0, "upper_mark_eV": -0.3}}, "shares_within_0.3_eV_of_the_valence_band_top_percent": {"I 5p": 97, "the rest": 2}, "shares_within_0.3_eV_of_the_conduction_band_bottom_percent": {"Ca 3d": 69, "I 5p": 2, "the rest": 30}, "shares_of_the_highest_filled_state_percent": {"I 5p": 98, "the rest": 2}, "shares_of_the_lowest_empty_state_percent": {"Ca 3d": 65, "I 5p": 1, "the rest": 34}}, "ground_state": {"method": "r²SCAN+rVV10", "program": "our DFT code", "energy_above_hull_meV_per_atom": 15, "magnetic_order": "none"}, "notes_on_the_results": {"notes": ["The highest energy at which Cs 5p holds most of the states is −6.85 eV, and the next band begins 4.40 eV above that."]}, "run_times": {"this_property": ["Our DFT code, r²SCAN+rVV10 single point with density of states, 2 runs (18 atoms, 108 k-points, 576-point k-mesh for the density of states): 3.2 to 6.6 min each on 16 vCPUs.", "Of these, the runs added for the analysis of the shells (methods run: r²SCAN+rVV10) used 51 vCPU-minutes.", "Of these, the runs added for the analysis of the band edges (methods run: r²SCAN+rVV10) used 1.8 vCPU-hours.", "A calculation may also rest on runs that weren't added for it."]}}